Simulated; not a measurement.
{"material": "amorphous SiO₂/largely crystalline HfO₂ with an oxide layer of 75% Y and 25% Ge", "family": "dipole layers between amorphous silica and largely crystalline hafnia", "design": {"dopant": "Y", "codopant": "Ge", "share": 25}, "added_cations_1e14_per_cm2": {"Ge": 1.81, "Y": 5.44}, "method": "Learned potentials made this structure. NEP89 quenched the two films, and PET-MAD relaxed them, and then, with every mass set to 25 u, melted the middle of the stack at 5000 K, held it at 3200 K for 4.5 ps, cooled it to 1400 K in 9 ps and then to 100 K, and relaxed it. r²SCAN at 500 eV (PAW, Γ point, dipole correction) then relaxed it for up to 12 steps, towards 0.12 eV/Å. Atoms tagged 0 stayed where the potentials put them, and those tagged 2 moved as one body. The undoped stacks' and crystalline oxides' values were calculated beforehand in the DFT code, with the same PAW files. A threshold shift is the vacuum step of a blank, which is the same stack with a layer of HfO₂, less this stack's.", "check_against_measurements": "This method missed its check: for six elements, differences between mean shifts were 0.32 V off, where 0.25 was allowed and predicting no change gives 0.44. That supports a large change's direction, and not its size. The other quantities are unchecked. No measured shift was compared for Ge. Measured with Y alone, in other stacks: −0.14 V for 0.1 nm of its oxide, and −0.22 V for 0.7 nm (Zheng et al., IEEE Transactions on Electron Devices, 2022).", "limits": "There is no silicon channel, gate metal or fixed charge, and the layer was put at the interface by hand. The potentials have no explicit long-range electrostatics. PET-MAD's energies favour large dipoles more than r²SCAN's do, so it probably exaggerates differences between layers. The slab's free faces can set its gap. The melt's height is fixed by an assumed volume for each oxide, which the added thickness mostly repeats.", "note": "This is one small glass. Its step scatters from glass to glass by 0.6 to 1.2 V, depending on the layer, so only the mean of many is a prediction. A state's shares are as the DFT code divides it among the atoms, and another division would give other shares.", "zero_of_the_shifts": "The blank only adds HfO₂ to HfO₂, which should shift nothing, yet its vacuum step lies 0.26 ± 0.05 V from that of the stack with no layer, for an unknown cause. So the zero of these shifts is unsure by about that much, and those from the blank were mostly more negative than the measured ones.", "threshold_shift_of_all_cells_V": {"mean": -0.322, "standard_error": 0.075, "cells": 128, "mean_from_the_stack_with_no_layer": -0.057}, "r2SCAN": {"vacuum_step_hafnia_less_silica_eV": -0.002, "slab_gap_eV": 4.13, "highest_filled_state_shares": {"Si": 0.0, "O": 0.95, "Hf": 0.05, "Ge": 0.0, "Y": 0.0}, "lowest_empty_state_shares": {"Si": 0.15, "O": 0.65, "Hf": 0.06, "Ge": 0.08, "Y": 0.06}, "threshold_shift_V": -1.526, "largest_force_left_eV_per_angstrom": 0.646, "dopants": {"Ge": {"effective_coordination_number": 4.31, "oxygen_bond_angstrom": 1.79, "share_of_its_oxygens_on_Si": 0.22, "share_of_its_oxygens_on_Hf": 0.78}, "Y": {"effective_coordination_number": 4.97, "oxygen_bond_angstrom": 2.239, "share_of_its_oxygens_on_Si": 0.31, "share_of_its_oxygens_on_Hf": 0.77}}, "Si_O_Si_bridges": 45, "oxygens_on_one_Si": 7, "O_O_bonds": 0}, "structure_from_the_learned_potentials": {"cell_angstrom": [10.5, 10.5, 29.0], "elements": "Si O O O O O O O O O Si O Si O O Si Si Si O O O O Si O O O O O Si O O Si O O O Si Si O O O O O O O O Si O Si O O Si Si Si O Si Si Si Si O O Si O O Si O O O Si O O Si O O O Hf Hf Hf O O Hf Hf O O O O Hf O O O Hf O O Hf O O O Hf O O Hf Hf Hf O Hf O O O O Hf O Hf O O O Hf Hf O O O O Hf O Hf O Hf O O O O Hf O O O O O O O Hf O O O O Hf Hf O Ge O O O O O O O O Y Y O O Ge O Y Y Y O Y", "tags": "101111111000101100001001001001001111110001001000101111111000110011000111211211111111222211121212121221211221222221112122212122121222112111211222111111111111111111111", "positions_angstrom": [[8.821, 4.29, 12.91], [1.604, 3.578, 8.554], [9.047, 1.612, 9.579], [0.6, 2.64, 10.816], [9.121, 5.749, 12.073], [8.057, 9.729, 9.827], [7.049, 0.0, 12.241], [5.632, 4.954, 10.466], [5.539, 9.277, 10.445], [5.848, 6.997, 8.917], [1.526, 3.075, 7.021], [8.261, 9.441, 5.29], [9.658, 1.932, 11.032], [1.726, 1.472, 6.956], [9.786, 8.239, 11.641], [2.117, 6.671, 10.833], [8.939, 3.014, 5.936], [4.393, 4.19, 6.963], [9.164, 0.213, 7.413], [5.529, 4.785, 5.905], [4.32, 1.096, 10.226], [5.599, 0.946, 6.118], [9.341, 0.075, 5.795], [9.757, 0.586, 12.0], [7.541, 5.536, 7.474], [2.897, 3.779, 6.357], [4.526, 5.001, 13.033], [0.413, 10.182, 5.533], [8.28, 0.438, 8.733], [2.058, 7.06, 12.476], [4.138, 5.215, 8.196], [7.196, 8.347, 5.922], [1.497, 5.139, 10.854], [7.032, 4.728, 12.78], [0.528, 9.999, 10.155], [0.04, 9.672, 11.676], [1.571, 9.088, 9.341], [8.297, 3.478, 14.309], [1.435, 9.415, 7.773], [3.192, 10.084, 5.885], [8.231, 4.339, 5.233], [1.265, 9.494, 12.719], [5.116, 2.912, 7.659], [6.744, 0.899, 8.448], [8.449, 6.749, 9.659], [7.1, 5.345, 5.915], [7.702, 2.66, 6.96], [7.386, 6.855, 8.418], [3.005, 9.34, 10.012], [7.171, 6.848, 5.234], [1.684, 3.624, 10.167], [4.806, 5.924, 9.489], [4.105, 2.085, 11.453], [8.724, 2.952, 11.873], [4.398, 10.082, 9.706], [8.664, 7.085, 11.264], [7.012, 9.406, 11.097], [1.708, 10.411, 6.517], [7.702, 8.119, 7.452], [9.097, 1.572, 5.144], [5.641, 4.452, 12.003], [3.4, 8.782, 14.316], [4.488, 10.1, 8.114], [6.295, 1.896, 7.257], [1.273, 7.532, 9.765], [3.438, 1.346, 12.713], [5.653, 8.899, 5.94], [4.717, 10.113, 6.505], [10.487, 3.394, 6.447], [3.101, 3.26, 10.876], [2.013, 8.372, 13.649], [3.648, 6.609, 10.376], [4.628, 5.972, 23.856], [6.054, 2.254, 15.066], [4.938, 5.23, 18.515], [6.066, 9.475, 22.329], [10.164, 2.821, 15.348], [5.522, 7.159, 18.254], [1.092, 8.158, 15.012], [7.614, 1.016, 19.729], [2.199, 7.612, 19.716], [3.807, 8.717, 19.864], [6.309, 2.597, 20.259], [6.176, 5.806, 20.243], [2.186, 5.974, 23.804], [0.816, 2.474, 22.324], [9.878, 9.474, 23.855], [4.952, 0.725, 22.038], [2.146, 7.832, 17.59], [2.63, 4.105, 16.601], [4.53, 5.167, 16.498], [10.2, 7.724, 22.041], [4.527, 10.294, 19.128], [4.953, 7.723, 22.042], [4.59, 9.605, 17.209], [10.202, 4.225, 22.04], [5.578, 0.799, 16.291], [2.186, 2.474, 23.797], [0.68, 10.403, 17.294], [8.732, 4.222, 23.432], [6.069, 2.474, 22.334], [7.694, 4.168, 19.787], [9.878, 5.973, 23.855], [7.05, 7.579, 19.544], [1.004, 9.369, 20.141], [4.952, 4.223, 22.041], [2.227, 0.722, 21.842], [3.47, 3.691, 18.442], [0.817, 5.975, 22.329], [2.186, 9.478, 23.802], [3.48, 4.221, 23.43], [7.437, 2.476, 23.811], [7.48, 4.219, 21.848], [6.415, 9.56, 20.121], [1.928, 4.385, 19.67], [8.509, 5.859, 17.138], [7.479, 0.729, 21.848], [3.404, 5.91, 19.729], [7.479, 7.724, 21.848], [4.627, 9.473, 23.853], [3.48, 0.722, 23.427], [1.066, 2.534, 20.076], [6.066, 5.972, 22.331], [6.204, 0.947, 18.187], [3.481, 7.722, 23.431], [7.436, 9.477, 23.802], [0.898, 6.03, 20.257], [2.23, 4.225, 21.843], [7.708, 8.23, 17.697], [8.731, 7.723, 23.431], [9.88, 2.472, 23.852], [10.2, 0.723, 22.037], [3.628, 0.937, 15.567], [9.174, 0.072, 18.888], [4.627, 2.471, 23.856], [2.826, 0.632, 18.691], [8.812, 2.604, 19.562], [0.854, 0.619, 19.183], [7.437, 5.975, 23.804], [6.806, 9.991, 15.52], [6.792, 4.443, 17.989], [2.229, 7.723, 21.847], [0.817, 9.474, 22.328], [8.732, 0.723, 23.432], [3.099, 3.433, 14.632], [1.149, 6.788, 16.534], [1.453, 5.31, 17.773], [1.047, 1.536, 14.277], [8.496, 6.074, 19.206], [1.218, 2.771, 16.632], [7.305, 7.886, 11.666], [9.978, 7.231, 16.794], [5.485, 2.806, 11.893], [9.069, 1.132, 15.517], [2.078, 4.874, 13.33], [6.056, 4.463, 14.928], [10.457, 4.148, 13.549], [7.145, 6.235, 15.69], [2.737, 1.738, 14.275], [9.428, 4.289, 16.586], [9.176, 9.767, 16.854], [7.646, 1.311, 13.806], [2.472, 9.685, 16.345], [1.872, 5.672, 15.343], [5.976, 7.995, 16.312]]}, "structure_after_r2SCAN": {"cell_angstrom": [10.5, 10.5, 29.0], "elements": "Si O O O O O O O O O Si O Si O O Si Si Si O O O O Si O O O O O Si O O Si O O O Si Si O O O O O O O O Si O Si O O Si Si Si O Si Si Si Si O O Si O O Si O O O Si O O Si O O O Hf Hf Hf O O Hf Hf O O O O Hf O O O Hf O O Hf O O O Hf O O Hf Hf Hf O Hf O O O O Hf O Hf O O O Hf Hf O O O O Hf O Hf O Hf O O O O Hf O O O O O O O Hf O O O O Hf Hf O Ge O O O O O O O O Y Y O O Ge O Y Y Y O Y", "tags": "101111111000101100001001001001001111110001001000101111111000110011000111211211111111222211121212121221211221222221112122212122121222112111211222111111111111111111111", "positions_angstrom": [[8.343, 4.286, 12.737], [1.604, 3.578, 8.554], [9.08, 1.644, 9.481], [0.504, 2.821, 10.91], [9.135, 5.8, 12.086], [8.03, 9.712, 9.786], [6.954, 0.008, 12.108], [5.396, 4.864, 10.452], [5.471, 9.223, 10.384], [5.848, 6.997, 8.917], [1.526, 3.075, 7.021], [8.261, 9.441, 5.29], [9.529, 2.06, 10.968], [1.726, 1.472, 6.956], [9.719, 8.339, 11.628], [2.071, 6.747, 10.738], [8.939, 3.014, 5.936], [4.393, 4.19, 6.963], [9.164, 0.213, 7.413], [5.529, 4.785, 5.905], [4.335, 1.1, 10.316], [5.599, 0.946, 6.118], [9.341, 0.075, 5.795], [9.676, 0.713, 11.891], [7.541, 5.536, 7.474], [2.897, 3.779, 6.357], [4.323, 5.029, 13.074], [0.413, 10.182, 5.533], [8.28, 0.438, 8.733], [1.826, 7.141, 12.337], [4.138, 5.215, 8.196], [7.196, 8.347, 5.922], [1.416, 5.226, 10.712], [6.857, 5.026, 12.545], [0.427, 10.055, 10.076], [-0.054, 9.799, 11.614], [1.51, 9.146, 9.338], [7.613, 3.298, 13.953], [1.435, 9.415, 7.773], [3.192, 10.084, 5.885], [8.231, 4.339, 5.233], [1.253, 9.633, 12.576], [5.116, 2.912, 7.659], [6.744, 0.899, 8.448], [8.453, 6.759, 9.651], [7.1, 5.345, 5.915], [7.702, 2.66, 6.96], [7.386, 6.855, 8.418], [2.925, 9.44, 10.025], [7.171, 6.848, 5.234], [1.625, 3.681, 10.137], [4.761, 5.955, 9.478], [3.91, 2.14, 11.459], [8.485, 3.153, 11.51], [4.351, 10.11, 9.71], [8.64, 7.131, 11.258], [6.948, 9.381, 11.014], [1.708, 10.411, 6.517], [7.702, 8.119, 7.452], [9.097, 1.572, 5.144], [5.414, 4.507, 12.033], [3.264, 8.51, 14.189], [4.488, 10.1, 8.114], [6.295, 1.896, 7.257], [1.212, 7.582, 9.672], [2.931, 1.491, 12.571], [5.653, 8.899, 5.94], [4.717, 10.113, 6.505], [10.487, 3.394, 6.447], [3.072, 3.323, 10.714], [1.83, 8.419, 13.523], [3.601, 6.715, 10.305], [3.593, 6.087, 23.532], [5.225, 2.382, 15.026], [3.948, 5.448, 18.236], [5.032, 9.59, 22.006], [9.258, 2.832, 15.329], [4.52, 7.353, 17.919], [0.735, 8.415, 14.754], [6.603, 1.132, 19.468], [1.198, 7.756, 19.425], [2.776, 8.896, 19.651], [5.284, 2.723, 19.943], [5.173, 5.926, 19.905], [1.151, 6.089, 23.481], [-0.219, 2.589, 22.0], [8.844, 9.589, 23.532], [3.917, 0.84, 21.714], [1.192, 8.166, 17.349], [1.712, 4.343, 16.283], [3.577, 5.427, 16.176], [9.166, 7.839, 21.718], [3.502, 10.439, 18.895], [3.918, 7.838, 21.719], [3.574, 9.765, 16.993], [9.167, 4.34, 21.716], [4.682, 0.844, 16.097], [1.151, 2.59, 23.474], [-0.442, 10.66, 17.125], [7.697, 4.338, 23.109], [5.034, 2.589, 22.011], [6.661, 4.271, 19.424], [8.844, 6.089, 23.532], [6.043, 7.723, 19.232], [-0.034, 9.461, 19.858], [3.917, 4.338, 21.718], [1.193, 0.837, 21.519], [2.509, 3.895, 18.11], [-0.218, 6.09, 22.006], [1.151, 9.593, 23.479], [2.445, 4.337, 23.106], [6.402, 2.592, 23.488], [6.445, 4.335, 21.525], [5.378, 9.668, 19.82], [0.933, 4.53, 19.353], [7.702, 6.181, 16.857], [6.445, 0.844, 21.525], [2.395, 6.062, 19.459], [6.444, 7.839, 21.524], [3.592, 9.588, 23.53], [2.445, 0.837, 23.104], [0.044, 2.692, 19.789], [5.031, 6.088, 22.008], [5.236, 1.044, 17.963], [2.446, 7.837, 23.108], [6.402, 9.592, 23.479], [-0.123, 6.142, 19.916], [1.195, 4.341, 21.52], [6.856, 8.258, 17.502], [7.696, 7.838, 23.108], [8.845, 2.588, 23.529], [9.166, 0.838, 21.714], [2.829, 1.074, 15.291], [8.151, 0.121, 18.75], [3.592, 2.586, 23.533], [1.748, 0.712, 18.388], [7.798, 2.716, 19.204], [-0.244, 0.758, 19.022], [6.402, 6.09, 23.481], [5.893, 10.05, 15.296], [5.719, 4.536, 17.627], [1.194, 7.839, 21.524], [-0.218, 9.589, 22.004], [7.698, 0.838, 23.109], [2.11, 3.59, 14.292], [0.376, 7.098, 16.191], [0.558, 5.607, 17.4], [0.33, 1.318, 14.382], [7.513, 6.135, 18.892], [0.338, 2.99, 16.534], [7.25, 7.886, 11.615], [9.153, 7.492, 16.268], [5.282, 2.814, 12.059], [8.142, 1.18, 15.439], [1.049, 5.043, 13.088], [5.331, 4.571, 15.047], [9.808, 4.001, 13.625], [6.275, 6.473, 15.482], [1.939, 1.853, 13.999], [8.387, 4.427, 16.302], [8.132, 9.827, 16.673], [6.742, 1.333, 13.755], [1.39, 10.198, 16.276], [1.011, 5.92, 15.007], [4.745, 8.045, 15.82]]}, "run_times": ["melt and quench of 2 cells with the learned potential PET-MAD, 64 runs (165 atoms): 2,286 to 6,324 s each on 4 vCPUs (AMD EPYC, Intel Xeon).", "r²SCAN relaxation, 128 runs (165 atoms): 93 to 1,275 s each on 16 vCPUs (AMD EPYC, Intel Xeon).", "HSE06 single point, 4 runs (165 atoms): 415 to 929 s each on 16 vCPUs (AMD EPYC, Intel Xeon)."]}